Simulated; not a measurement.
{"series": "A molecule breaks one of a surface atom's bonds (the etchant: H₂O; the surface: Ge(100)-(2×1), with one H on each dimer atom; the site: 1; the bond: to *GeH (a dimer bond); the atom's end groups: (OH); the atom's bonds to the solid: 3)", "what_changes": "the proton's relay", "about": "These values are gathered from the members' own records, and the series may have further members that aren't given here. A pair of members is compared in the methods that have both. The methods disagree on it if two put it in opposite orders, each by more than any stated margin, and it's otherwise too close to tell if one is within that margin. Signs are counted likewise. A percentage is null where the mean size is within the margin. Agreement between methods doesn't show that they're right.", "quantities": [{"quantity": "the barrier from the lowest earlier minimum on the surface to the saddle, in eV", "methods_and_checks": ["Plane-wave PAW DFT on slabs in VASP 6.6.1, with no zero-point terms. A learned potential proposed the structures, r²SCAN+rVV10 converged them, and any other method is a single point on those. Where 17 saddles from the same search were set against experiments, mostly for small molecules on silicon and metals, r²SCAN+rVV10's energy from the gas was off by 0.38 eV on average (70% of their mean size), and too low in 16. Against seven measured activation energies of eliminations from silanes, halodisilanes and germanes in the gas, r²SCAN+rVV10 with zero-point terms was off by 0.18 eV on average (8%), and missed our mark on the changes between like reactions (0.28 eV off, or about 100% of their mean size). On those molecules ωB97M-V (7%) and CCSD(T) (5%) met our marks. The highest step of one atom's removal didn't predict the measured activation energies of eight whole etches of Si and SiO₂, and missed our mark. Three of those, all by halogens or their atoms, had a stage for which no path to a stable product was found, and the other five were off by 0.8 eV on average (about 80%). These checks, and any counts of repeated searches, are from calculations in our DFT code, another code. The quickest 26 of 28 steps that were searched afresh in both codes had the same sort of outcome, though in one a search found only a part of the path. Their r²SCAN+rVV10 barriers and other energies differed by a mean 0.018 eV (under 2%), and by at most 0.05 eV but for two reaction energies (0.13 and 0.28 eV), whose searches probably found different products. The other 2 weren't compared. RPBE has no dispersion term, so can put a state that dispersion binds, as it does a large adsorbed molecule, far too high. The methods' agreement is therefore also counted without it. A value “on a cluster” is a hybrid's on the slab, corrected to the named method on a cluster that is cut from it, and so isn't independent of that hybrid's."], "members": [{"member": "H₂O", "r²SCAN+rVV10": 1.16, "HSE06-D3(BJ)": 1.26, "rev-vdW-DF2": 1.11, "RPBE": 1.44, "ωB97M-V on a cluster": 1.33}, {"member": "NH₃", "note": "Only a part of the step has a saddle."}, {"member": "none", "r²SCAN+rVV10": 1.24, "HSE06-D3(BJ)": 1.3, "rev-vdW-DF2": 1.13, "RPBE": 1.24, "ωB97M-V on a cluster": 1.32}], "agreement": {"margin": 0.03, "all methods but RPBE and ωB97M-V on a cluster": {"on_each_member's_sign": {"agree": 2, "disagree": 0}, "on_each_pair's_order": {"agree": 0, "disagree": 0, "too_close_to_tell": 1}}, "all methods": {"on_each_member's_sign": {"agree": 2, "disagree": 0}, "on_each_pair's_order": {"agree": 0, "disagree": 1}}, "HSE06-D3(BJ) against r²SCAN+rVV10": {"on_each_member's_sign": {"agree": 2, "disagree": 0}, "on_each_pair's_order": {"agree": 1, "disagree": 0}, "mean_difference": 0.08, "mean_absolute_difference_as_percent_of_the_mean_size": 6.7, "mean_absolute_difference_in_changes_between_members_as_percent_of_their_mean_size": 50.0}, "rev-vdW-DF2 against r²SCAN+rVV10": {"on_each_member's_sign": {"agree": 2, "disagree": 0}, "on_each_pair's_order": {"agree": 0, "disagree": 0, "too_close_to_tell": 1}, "mean_difference": -0.08, "mean_absolute_difference_as_percent_of_the_mean_size": 6.7, "mean_absolute_difference_in_changes_between_members_as_percent_of_their_mean_size": 75.0}, "RPBE against r²SCAN+rVV10": {"on_each_member's_sign": {"agree": 2, "disagree": 0}, "on_each_pair's_order": {"agree": 0, "disagree": 1}, "mean_difference": 0.14, "mean_absolute_difference_as_percent_of_the_mean_size": 11.7, "mean_absolute_difference_in_changes_between_members_as_percent_of_their_mean_size": 350.0}, "ωB97M-V on a cluster against r²SCAN+rVV10": {"on_each_member's_sign": {"agree": 2, "disagree": 0}, "on_each_pair's_order": {"agree": 0, "disagree": 0, "too_close_to_tell": 1}, "mean_difference": 0.125, "mean_absolute_difference_as_percent_of_the_mean_size": 10.4, "mean_absolute_difference_in_changes_between_members_as_percent_of_their_mean_size": 112.5}}}, {"quantity": "the largest rise on the whole way from the reactants to the products, any desorption included, in eV", "methods_and_checks": ["Plane-wave PAW DFT on slabs in VASP 6.6.1, with no zero-point terms. A learned potential proposed the structures, r²SCAN+rVV10 converged them, and any other method is a single point on those. Where 17 saddles from the same search were set against experiments, mostly for small molecules on silicon and metals, r²SCAN+rVV10's energy from the gas was off by 0.38 eV on average (70% of their mean size), and too low in 16. Against seven measured activation energies of eliminations from silanes, halodisilanes and germanes in the gas, r²SCAN+rVV10 with zero-point terms was off by 0.18 eV on average (8%), and missed our mark on the changes between like reactions (0.28 eV off, or about 100% of their mean size). On those molecules ωB97M-V (7%) and CCSD(T) (5%) met our marks. The highest step of one atom's removal didn't predict the measured activation energies of eight whole etches of Si and SiO₂, and missed our mark. Three of those, all by halogens or their atoms, had a stage for which no path to a stable product was found, and the other five were off by 0.8 eV on average (about 80%). These checks, and any counts of repeated searches, are from calculations in our DFT code, another code. The quickest 26 of 28 steps that were searched afresh in both codes had the same sort of outcome, though in one a search found only a part of the path. Their r²SCAN+rVV10 barriers and other energies differed by a mean 0.018 eV (under 2%), and by at most 0.05 eV but for two reaction energies (0.13 and 0.28 eV), whose searches probably found different products. The other 2 weren't compared. RPBE has no dispersion term, so can put a state that dispersion binds, as it does a large adsorbed molecule, far too high. The methods' agreement is therefore also counted without it. A value “on a cluster” is a hybrid's on the slab, corrected to the named method on a cluster that is cut from it, and so isn't independent of that hybrid's."], "members": [{"member": "H₂O", "r²SCAN+rVV10": 1.16, "HSE06-D3(BJ)": 1.26, "rev-vdW-DF2": 1.11, "RPBE": 1.44, "ωB97M-V on a cluster": 1.33}, {"member": "NH₃", "note": "Only a part of the step has a saddle."}, {"member": "none", "r²SCAN+rVV10": 1.24, "HSE06-D3(BJ)": 1.3, "rev-vdW-DF2": 1.13, "RPBE": 1.24, "ωB97M-V on a cluster": 1.32}], "agreement": {"margin": 0.03, "all methods but RPBE and ωB97M-V on a cluster": {"on_each_member's_sign": {"agree": 2, "disagree": 0}, "on_each_pair's_order": {"agree": 0, "disagree": 0, "too_close_to_tell": 1}}, "all methods": {"on_each_member's_sign": {"agree": 2, "disagree": 0}, "on_each_pair's_order": {"agree": 0, "disagree": 1}}, "HSE06-D3(BJ) against r²SCAN+rVV10": {"on_each_member's_sign": {"agree": 2, "disagree": 0}, "on_each_pair's_order": {"agree": 1, "disagree": 0}, "mean_difference": 0.08, "mean_absolute_difference_as_percent_of_the_mean_size": 6.7, "mean_absolute_difference_in_changes_between_members_as_percent_of_their_mean_size": 50.0}, "rev-vdW-DF2 against r²SCAN+rVV10": {"on_each_member's_sign": {"agree": 2, "disagree": 0}, "on_each_pair's_order": {"agree": 0, "disagree": 0, "too_close_to_tell": 1}, "mean_difference": -0.08, "mean_absolute_difference_as_percent_of_the_mean_size": 6.7, "mean_absolute_difference_in_changes_between_members_as_percent_of_their_mean_size": 75.0}, "RPBE against r²SCAN+rVV10": {"on_each_member's_sign": {"agree": 2, "disagree": 0}, "on_each_pair's_order": {"agree": 0, "disagree": 1}, "mean_difference": 0.14, "mean_absolute_difference_as_percent_of_the_mean_size": 11.7, "mean_absolute_difference_in_changes_between_members_as_percent_of_their_mean_size": 350.0}, "ωB97M-V on a cluster against r²SCAN+rVV10": {"on_each_member's_sign": {"agree": 2, "disagree": 0}, "on_each_pair's_order": {"agree": 0, "disagree": 0, "too_close_to_tell": 1}, "mean_difference": 0.125, "mean_absolute_difference_as_percent_of_the_mean_size": 10.4, "mean_absolute_difference_in_changes_between_members_as_percent_of_their_mean_size": 112.5}}}, {"quantity": "the saddle's energy from the gas, in eV", "methods_and_checks": ["Plane-wave PAW DFT on slabs in VASP 6.6.1, with no zero-point terms. A learned potential proposed the structures, r²SCAN+rVV10 converged them, and any other method is a single point on those. Where 17 saddles from the same search were set against experiments, mostly for small molecules on silicon and metals, r²SCAN+rVV10's energy from the gas was off by 0.38 eV on average (70% of their mean size), and too low in 16. Against seven measured activation energies of eliminations from silanes, halodisilanes and germanes in the gas, r²SCAN+rVV10 with zero-point terms was off by 0.18 eV on average (8%), and missed our mark on the changes between like reactions (0.28 eV off, or about 100% of their mean size). On those molecules ωB97M-V (7%) and CCSD(T) (5%) met our marks. The highest step of one atom's removal didn't predict the measured activation energies of eight whole etches of Si and SiO₂, and missed our mark. Three of those, all by halogens or their atoms, had a stage for which no path to a stable product was found, and the other five were off by 0.8 eV on average (about 80%). These checks, and any counts of repeated searches, are from calculations in our DFT code, another code. The quickest 26 of 28 steps that were searched afresh in both codes had the same sort of outcome, though in one a search found only a part of the path. Their r²SCAN+rVV10 barriers and other energies differed by a mean 0.018 eV (under 2%), and by at most 0.05 eV but for two reaction energies (0.13 and 0.28 eV), whose searches probably found different products. The other 2 weren't compared. RPBE has no dispersion term, so can put a state that dispersion binds, as it does a large adsorbed molecule, far too high. The methods' agreement is therefore also counted without it. A value “on a cluster” is a hybrid's on the slab, corrected to the named method on a cluster that is cut from it, and so isn't independent of that hybrid's."], "members": [{"member": "H₂O", "r²SCAN+rVV10": 0.18, "HSE06-D3(BJ)": 0.36, "rev-vdW-DF2": 0.21, "RPBE": 1.13, "ωB97M-V on a cluster": 0.46}, {"member": "NH₃", "note": "Only a part of the step has a saddle."}, {"member": "none", "r²SCAN+rVV10": 0.73, "HSE06-D3(BJ)": 0.84, "rev-vdW-DF2": 0.66, "RPBE": 1.16, "ωB97M-V on a cluster": 0.86}], "agreement": {"margin": 0.03, "all methods but RPBE and ωB97M-V on a cluster": {"on_each_member's_sign": {"agree": 2, "disagree": 0}, "on_each_pair's_order": {"agree": 1, "disagree": 0}}, "all methods": {"on_each_member's_sign": {"agree": 2, "disagree": 0}, "on_each_pair's_order": {"agree": 0, "disagree": 0, "too_close_to_tell": 1}}, "HSE06-D3(BJ) against r²SCAN+rVV10": {"on_each_member's_sign": {"agree": 2, "disagree": 0}, "on_each_pair's_order": {"agree": 1, "disagree": 0}, "mean_difference": 0.145, "mean_absolute_difference_as_percent_of_the_mean_size": 31.9, "mean_absolute_difference_in_changes_between_members_as_percent_of_their_mean_size": 12.7}, "rev-vdW-DF2 against r²SCAN+rVV10": {"on_each_member's_sign": {"agree": 2, "disagree": 0}, "on_each_pair's_order": {"agree": 1, "disagree": 0}, "mean_difference": -0.02, "mean_absolute_difference_as_percent_of_the_mean_size": 11.0, "mean_absolute_difference_in_changes_between_members_as_percent_of_their_mean_size": 18.2}, "RPBE against r²SCAN+rVV10": {"on_each_member's_sign": {"agree": 2, "disagree": 0}, "on_each_pair's_order": {"agree": 0, "disagree": 0, "too_close_to_tell": 1}, "mean_difference": 0.69, "mean_absolute_difference_as_percent_of_the_mean_size": 151.6, "mean_absolute_difference_in_changes_between_members_as_percent_of_their_mean_size": 94.5}, "ωB97M-V on a cluster against r²SCAN+rVV10": {"on_each_member's_sign": {"agree": 2, "disagree": 0}, "on_each_pair's_order": {"agree": 1, "disagree": 0}, "mean_difference": 0.205, "mean_absolute_difference_as_percent_of_the_mean_size": 45.1, "mean_absolute_difference_in_changes_between_members_as_percent_of_their_mean_size": 27.3}}}, {"quantity": "the adsorption energy, in eV", "methods_and_checks": ["Plane-wave PAW DFT on slabs in VASP 6.6.1, with no zero-point terms. A learned potential proposed the structures, r²SCAN+rVV10 converged them, and any other method is a single point on those. Where 17 saddles from the same search were set against experiments, mostly for small molecules on silicon and metals, r²SCAN+rVV10's energy from the gas was off by 0.38 eV on average (70% of their mean size), and too low in 16. Against seven measured activation energies of eliminations from silanes, halodisilanes and germanes in the gas, r²SCAN+rVV10 with zero-point terms was off by 0.18 eV on average (8%), and missed our mark on the changes between like reactions (0.28 eV off, or about 100% of their mean size). On those molecules ωB97M-V (7%) and CCSD(T) (5%) met our marks. The highest step of one atom's removal didn't predict the measured activation energies of eight whole etches of Si and SiO₂, and missed our mark. Three of those, all by halogens or their atoms, had a stage for which no path to a stable product was found, and the other five were off by 0.8 eV on average (about 80%). These checks, and any counts of repeated searches, are from calculations in our DFT code, another code. The quickest 26 of 28 steps that were searched afresh in both codes had the same sort of outcome, though in one a search found only a part of the path. Their r²SCAN+rVV10 barriers and other energies differed by a mean 0.018 eV (under 2%), and by at most 0.05 eV but for two reaction energies (0.13 and 0.28 eV), whose searches probably found different products. The other 2 weren't compared. RPBE has no dispersion term, so can put a state that dispersion binds, as it does a large adsorbed molecule, far too high. The methods' agreement is therefore also counted without it. A value “on a cluster” is a hybrid's on the slab, corrected to the named method on a cluster that is cut from it, and so isn't independent of that hybrid's."], "members": [{"member": "H₂O", "r²SCAN+rVV10": -0.98, "HSE06-D3(BJ)": -0.89, "rev-vdW-DF2": -0.9, "RPBE": -0.31, "ωB97M-V on a cluster": -0.87}, {"member": "NH₃", "note": "Its own record lists a doubt.", "r²SCAN+rVV10": -1.02, "HSE06-D3(BJ)": -0.96, "rev-vdW-DF2": -0.96, "RPBE": -0.27, "ωB97M-V on a cluster": -0.91}, {"member": "none", "r²SCAN+rVV10": -0.5, "HSE06-D3(BJ)": -0.46, "rev-vdW-DF2": -0.47, "RPBE": -0.07, "ωB97M-V on a cluster": -0.46}], "agreement": {"margin": 0.03, "all methods but RPBE and ωB97M-V on a cluster": {"on_each_member's_sign": {"agree": 3, "disagree": 0}, "on_each_pair's_order": {"agree": 3, "disagree": 0}}, "all methods": {"on_each_member's_sign": {"agree": 3, "disagree": 0}, "on_each_pair's_order": {"agree": 2, "disagree": 1}}, "HSE06-D3(BJ) against r²SCAN+rVV10": {"on_each_member's_sign": {"agree": 3, "disagree": 0}, "on_each_pair's_order": {"agree": 3, "disagree": 0}, "mean_difference": 0.0633, "mean_absolute_difference_as_percent_of_the_mean_size": 7.6, "mean_absolute_difference_in_changes_between_members_as_percent_of_their_mean_size": 9.6}, "rev-vdW-DF2 against r²SCAN+rVV10": {"on_each_member's_sign": {"agree": 3, "disagree": 0}, "on_each_pair's_order": {"agree": 3, "disagree": 0}, "mean_difference": 0.0567, "mean_absolute_difference_as_percent_of_the_mean_size": 6.8, "mean_absolute_difference_in_changes_between_members_as_percent_of_their_mean_size": 9.6}, "RPBE against r²SCAN+rVV10": {"on_each_member's_sign": {"agree": 3, "disagree": 0}, "on_each_pair's_order": {"agree": 2, "disagree": 1}, "mean_difference": 0.617, "mean_absolute_difference_as_percent_of_the_mean_size": 74.0, "mean_absolute_difference_in_changes_between_members_as_percent_of_their_mean_size": 61.5}, "ωB97M-V on a cluster against r²SCAN+rVV10": {"on_each_member's_sign": {"agree": 3, "disagree": 0}, "on_each_pair's_order": {"agree": 3, "disagree": 0}, "mean_difference": 0.0867, "mean_absolute_difference_as_percent_of_the_mean_size": 10.4, "mean_absolute_difference_in_changes_between_members_as_percent_of_their_mean_size": 13.5}}}, {"quantity": "the reaction energy, in eV", "methods_and_checks": ["Plane-wave PAW DFT on slabs in VASP 6.6.1, with no zero-point terms. A learned potential proposed the structures, r²SCAN+rVV10 converged them, and any other method is a single point on those. Where 17 saddles from the same search were set against experiments, mostly for small molecules on silicon and metals, r²SCAN+rVV10's energy from the gas was off by 0.38 eV on average (70% of their mean size), and too low in 16. Against seven measured activation energies of eliminations from silanes, halodisilanes and germanes in the gas, r²SCAN+rVV10 with zero-point terms was off by 0.18 eV on average (8%), and missed our mark on the changes between like reactions (0.28 eV off, or about 100% of their mean size). On those molecules ωB97M-V (7%) and CCSD(T) (5%) met our marks. The highest step of one atom's removal didn't predict the measured activation energies of eight whole etches of Si and SiO₂, and missed our mark. Three of those, all by halogens or their atoms, had a stage for which no path to a stable product was found, and the other five were off by 0.8 eV on average (about 80%). These checks, and any counts of repeated searches, are from calculations in our DFT code, another code. The quickest 26 of 28 steps that were searched afresh in both codes had the same sort of outcome, though in one a search found only a part of the path. Their r²SCAN+rVV10 barriers and other energies differed by a mean 0.018 eV (under 2%), and by at most 0.05 eV but for two reaction energies (0.13 and 0.28 eV), whose searches probably found different products. The other 2 weren't compared. RPBE has no dispersion term, so can put a state that dispersion binds, as it does a large adsorbed molecule, far too high. The methods' agreement is therefore also counted without it. A value “on a cluster” is a hybrid's on the slab, corrected to the named method on a cluster that is cut from it, and so isn't independent of that hybrid's. A relay comes back unchanged, so it can't change this energy. Any differences here only show which forms of the surface and the product each case's search found."], "members": [{"member": "H₂O", "r²SCAN+rVV10": -0.29, "HSE06-D3(BJ)": -0.17, "rev-vdW-DF2": -0.2, "RPBE": 0.29, "ωB97M-V on a cluster": -0.27}, {"member": "NH₃", "note": "Its own record lists a doubt.", "r²SCAN+rVV10": -0.27, "HSE06-D3(BJ)": -0.15, "rev-vdW-DF2": -0.16, "RPBE": 0.33, "ωB97M-V on a cluster": -0.29}, {"member": "none", "r²SCAN+rVV10": -0.26, "HSE06-D3(BJ)": -0.15, "rev-vdW-DF2": -0.16, "RPBE": 0.33, "ωB97M-V on a cluster": -0.29}], "agreement": {"margin": 0.03, "all methods but RPBE and ωB97M-V on a cluster": {"on_each_member's_sign": {"agree": 3, "disagree": 0}, "on_each_pair's_order": {"agree": 0, "disagree": 0, "too_close_to_tell": 3}}, "all methods": {"on_each_member's_sign": {"agree": 0, "disagree": 3}, "on_each_pair's_order": {"agree": 0, "disagree": 0, "too_close_to_tell": 3}}, "HSE06-D3(BJ) against r²SCAN+rVV10": {"on_each_member's_sign": {"agree": 3, "disagree": 0}, "on_each_pair's_order": {"agree": 0, "disagree": 0, "too_close_to_tell": 3}, "mean_difference": 0.117, "mean_absolute_difference_as_percent_of_the_mean_size": 42.7, "mean_absolute_difference_in_changes_between_members_as_percent_of_their_mean_size": null}, "rev-vdW-DF2 against r²SCAN+rVV10": {"on_each_member's_sign": {"agree": 3, "disagree": 0}, "on_each_pair's_order": {"agree": 0, "disagree": 0, "too_close_to_tell": 3}, "mean_difference": 0.1, "mean_absolute_difference_as_percent_of_the_mean_size": 36.6, "mean_absolute_difference_in_changes_between_members_as_percent_of_their_mean_size": null}, "RPBE against r²SCAN+rVV10": {"on_each_member's_sign": {"agree": 0, "disagree": 3}, "on_each_pair's_order": {"agree": 0, "disagree": 0, "too_close_to_tell": 3}, "mean_difference": 0.59, "mean_absolute_difference_as_percent_of_the_mean_size": 215.9, "mean_absolute_difference_in_changes_between_members_as_percent_of_their_mean_size": null}, "ωB97M-V on a cluster against r²SCAN+rVV10": {"on_each_member's_sign": {"agree": 3, "disagree": 0}, "on_each_pair's_order": {"agree": 0, "disagree": 0, "too_close_to_tell": 3}, "mean_difference": -0.01, "mean_absolute_difference_as_percent_of_the_mean_size": 8.5, "mean_absolute_difference_in_changes_between_members_as_percent_of_their_mean_size": null}}}]}